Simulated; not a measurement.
{"series": "Responses to fields and strains: Wurtzites with 8 Ga on cation sites, in a cell of 48 formula units, stress-free", "what_changes": "the host", "about": "These values are gathered from the members' own records, and the series may have further members that aren't given here. A pair of members is compared in the methods that have both. The methods disagree on it if two put it in opposite orders, each by more than any stated margin, and it's otherwise too close to tell if one is within that margin. Signs are counted likewise. A percentage is null where the mean size is within the margin. Agreement between methods doesn't show that they're right.", "quantities": [{"quantity": "the wurtzite phase's static permittivity along c", "methods_and_checks": ["DFT, for one domain at 0 K, from structures that the learned potential PET-MAD proposed. Each functional has its own relaxations. Against measurements, the static permittivity of stress-free cells in r²SCAN+rVV10 had errors of −35 to +15% (9 values) in AlN and its alloys."], "members": [{"member": "AlN", "r²SCAN+rVV10": 9.31, "r²SCAN": 9.35, "PBEsol": 9.95, "LDA": 9.66, "HSE06": 9.28}, {"member": "Al0.75Sc0.25N", "r²SCAN+rVV10": 11.99, "r²SCAN": 12.02, "PBEsol": 12.75, "LDA": 12.48, "HSE06": 11.83}, {"member": "Al0.67Sc0.33N", "r²SCAN+rVV10": 13.05, "r²SCAN": 13.03, "PBEsol": 13.91, "LDA": 13.71, "HSE06": 12.8}, {"member": "Al0.83Sc0.17N", "r²SCAN+rVV10": 11.01, "r²SCAN": 11.05, "PBEsol": 11.71, "LDA": 11.42, "HSE06": 10.9}], "agreement": {"margin": 0.05, "all methods": {"on_each_member's_sign": {"agree": 4, "disagree": 0}, "on_each_pair's_order": {"agree": 6, "disagree": 0}}, "r²SCAN against r²SCAN+rVV10": {"on_each_member's_sign": {"agree": 4, "disagree": 0}, "on_each_pair's_order": {"agree": 6, "disagree": 0}, "mean_difference": 0.0225, "mean_absolute_difference_as_percent_of_the_mean_size": 0.3, "mean_absolute_difference_in_changes_between_members_as_percent_of_their_mean_size": 1.6}, "PBEsol against r²SCAN+rVV10": {"on_each_member's_sign": {"agree": 4, "disagree": 0}, "on_each_pair's_order": {"agree": 6, "disagree": 0}, "mean_difference": 0.74, "mean_absolute_difference_as_percent_of_the_mean_size": 6.5, "mean_absolute_difference_in_changes_between_members_as_percent_of_their_mean_size": 5.9}, "LDA against r²SCAN+rVV10": {"on_each_member's_sign": {"agree": 4, "disagree": 0}, "on_each_pair's_order": {"agree": 6, "disagree": 0}, "mean_difference": 0.478, "mean_absolute_difference_as_percent_of_the_mean_size": 4.2, "mean_absolute_difference_in_changes_between_members_as_percent_of_their_mean_size": 8.3}, "HSE06 against r²SCAN+rVV10": {"on_each_member's_sign": {"agree": 4, "disagree": 0}, "on_each_pair's_order": {"agree": 6, "disagree": 0}, "mean_difference": -0.138, "mean_absolute_difference_as_percent_of_the_mean_size": 1.2, "mean_absolute_difference_in_changes_between_members_as_percent_of_their_mean_size": 5.8}}}, {"quantity": "the wurtzite phase's e33, in C/m²", "methods_and_checks": ["DFT, for one domain at 0 K, from structures that the learned potential PET-MAD proposed. Each functional has its own relaxations. Against measurements, the constants e of stress-free cells in r²SCAN+rVV10 had errors of −13 to +24% (14 values) in AlN and its alloys."], "members": [{"member": "AlN", "r²SCAN+rVV10": 1.34, "r²SCAN": 1.29, "PBEsol": 1.39, "LDA": 1.45, "HSE06": 1.36}, {"member": "Al0.75Sc0.25N", "r²SCAN+rVV10": 2.02, "r²SCAN": 1.94, "PBEsol": 2.09, "LDA": 2.2, "HSE06": 2.02}, {"member": "Al0.67Sc0.33N", "r²SCAN+rVV10": 2.34, "r²SCAN": 2.23, "PBEsol": 2.42, "LDA": 2.59, "HSE06": 2.31}, {"member": "Al0.83Sc0.17N", "r²SCAN+rVV10": 1.77, "r²SCAN": 1.7, "PBEsol": 1.82, "LDA": 1.91, "HSE06": 1.78}], "agreement": {"margin": 0.015, "all methods": {"on_each_member's_sign": {"agree": 4, "disagree": 0}, "on_each_pair's_order": {"agree": 6, "disagree": 0}}, "r²SCAN against r²SCAN+rVV10": {"on_each_member's_sign": {"agree": 4, "disagree": 0}, "on_each_pair's_order": {"agree": 6, "disagree": 0}, "mean_difference": -0.0775, "mean_absolute_difference_as_percent_of_the_mean_size": 4.1, "mean_absolute_difference_in_changes_between_members_as_percent_of_their_mean_size": 5.8}, "PBEsol against r²SCAN+rVV10": {"on_each_member's_sign": {"agree": 4, "disagree": 0}, "on_each_pair's_order": {"agree": 6, "disagree": 0}, "mean_difference": 0.0625, "mean_absolute_difference_as_percent_of_the_mean_size": 3.3, "mean_absolute_difference_in_changes_between_members_as_percent_of_their_mean_size": 3.4}, "LDA against r²SCAN+rVV10": {"on_each_member's_sign": {"agree": 4, "disagree": 0}, "on_each_pair's_order": {"agree": 6, "disagree": 0}, "mean_difference": 0.17, "mean_absolute_difference_as_percent_of_the_mean_size": 9.1, "mean_absolute_difference_in_changes_between_members_as_percent_of_their_mean_size": 14.2}, "HSE06 against r²SCAN+rVV10": {"on_each_member's_sign": {"agree": 4, "disagree": 0}, "on_each_pair's_order": {"agree": 6, "disagree": 0}, "mean_difference": 0.0, "mean_absolute_difference_as_percent_of_the_mean_size": 0.8, "mean_absolute_difference_in_changes_between_members_as_percent_of_their_mean_size": 4.9}}}, {"quantity": "the wurtzite phase's d33 with its plane clamped, in pm/V", "methods_and_checks": ["DFT, for one domain at 0 K, from structures that the learned potential PET-MAD proposed. Each functional has its own relaxations. Against measurements, the constants d of stress-free cells in r²SCAN+rVV10 had errors of −22 to +28% (9 values) in AlN and its alloys."], "members": [{"member": "AlN", "r²SCAN+rVV10": 3.39, "r²SCAN": 3.29, "PBEsol": 3.81, "LDA": 3.77, "HSE06": 3.47}, {"member": "Al0.75Sc0.25N", "r²SCAN+rVV10": 7.77, "r²SCAN": 7.43, "PBEsol": 8.73, "LDA": 8.89, "HSE06": 7.81}, {"member": "Al0.67Sc0.33N", "r²SCAN+rVV10": 10.79, "r²SCAN": 10.12, "PBEsol": 12.31, "LDA": 12.92, "HSE06": 10.64}, {"member": "Al0.83Sc0.17N", "r²SCAN+rVV10": 5.93, "r²SCAN": 5.7, "PBEsol": 6.61, "LDA": 6.68, "HSE06": 6.0}], "agreement": {"margin": 0.05, "all methods": {"on_each_member's_sign": {"agree": 4, "disagree": 0}, "on_each_pair's_order": {"agree": 6, "disagree": 0}}, "r²SCAN against r²SCAN+rVV10": {"on_each_member's_sign": {"agree": 4, "disagree": 0}, "on_each_pair's_order": {"agree": 6, "disagree": 0}, "mean_difference": -0.335, "mean_absolute_difference_as_percent_of_the_mean_size": 4.8, "mean_absolute_difference_in_changes_between_members_as_percent_of_their_mean_size": 7.6}, "PBEsol against r²SCAN+rVV10": {"on_each_member's_sign": {"agree": 4, "disagree": 0}, "on_each_pair's_order": {"agree": 6, "disagree": 0}, "mean_difference": 0.895, "mean_absolute_difference_as_percent_of_the_mean_size": 12.8, "mean_absolute_difference_in_changes_between_members_as_percent_of_their_mean_size": 14.9}, "LDA against r²SCAN+rVV10": {"on_each_member's_sign": {"agree": 4, "disagree": 0}, "on_each_pair's_order": {"agree": 6, "disagree": 0}, "mean_difference": 1.1, "mean_absolute_difference_as_percent_of_the_mean_size": 15.7, "mean_absolute_difference_in_changes_between_members_as_percent_of_their_mean_size": 23.4}, "HSE06 against r²SCAN+rVV10": {"on_each_member's_sign": {"agree": 4, "disagree": 0}, "on_each_pair's_order": {"agree": 6, "disagree": 0}, "mean_difference": 0.01, "mean_absolute_difference_as_percent_of_the_mean_size": 1.2, "mean_absolute_difference_in_changes_between_members_as_percent_of_their_mean_size": 3.0}}}, {"quantity": "the wurtzite phase's thickness coupling kt², in %", "methods_and_checks": ["DFT, for one domain at 0 K, from structures that the learned potential PET-MAD proposed. Each functional has its own relaxations. Against measurements, the coupling of stress-free cells in r²SCAN+rVV10 had errors of −4 to +94% (7 values) in AlN and its alloys."], "members": [{"member": "AlN", "r²SCAN+rVV10": 5.2, "r²SCAN": 4.9, "PBEsol": 5.7, "LDA": 6.0, "HSE06": 5.4}, {"member": "Al0.75Sc0.25N", "r²SCAN+rVV10": 12.9, "r²SCAN": 11.9, "PBEsol": 13.9, "LDA": 15.0, "HSE06": 13.1}, {"member": "Al0.67Sc0.33N", "r²SCAN+rVV10": 17.9, "r²SCAN": 16.3, "PBEsol": 19.5, "LDA": 21.6, "HSE06": 17.8}, {"member": "Al0.83Sc0.17N", "r²SCAN+rVV10": 9.7, "r²SCAN": 9.0, "PBEsol": 10.4, "LDA": 11.2, "HSE06": 10.0}], "agreement": {"margin": 0.15, "all methods": {"on_each_member's_sign": {"agree": 4, "disagree": 0}, "on_each_pair's_order": {"agree": 6, "disagree": 0}}, "r²SCAN against r²SCAN+rVV10": {"on_each_member's_sign": {"agree": 4, "disagree": 0}, "on_each_pair's_order": {"agree": 6, "disagree": 0}, "mean_difference": -0.9, "mean_absolute_difference_as_percent_of_the_mean_size": 7.9, "mean_absolute_difference_in_changes_between_members_as_percent_of_their_mean_size": 10.2}, "PBEsol against r²SCAN+rVV10": {"on_each_member's_sign": {"agree": 4, "disagree": 0}, "on_each_pair's_order": {"agree": 6, "disagree": 0}, "mean_difference": 0.95, "mean_absolute_difference_as_percent_of_the_mean_size": 8.3, "mean_absolute_difference_in_changes_between_members_as_percent_of_their_mean_size": 8.7}, "LDA against r²SCAN+rVV10": {"on_each_member's_sign": {"agree": 4, "disagree": 0}, "on_each_pair's_order": {"agree": 6, "disagree": 0}, "mean_difference": 2.03, "mean_absolute_difference_as_percent_of_the_mean_size": 17.7, "mean_absolute_difference_in_changes_between_members_as_percent_of_their_mean_size": 22.5}, "HSE06 against r²SCAN+rVV10": {"on_each_member's_sign": {"agree": 4, "disagree": 0}, "on_each_pair's_order": {"agree": 6, "disagree": 0}, "mean_difference": 0.15, "mean_absolute_difference_as_percent_of_the_mean_size": 1.8, "mean_absolute_difference_in_changes_between_members_as_percent_of_their_mean_size": 2.9}}}, {"quantity": "the wurtzite phase's C33, in GPa", "methods_and_checks": ["DFT, for one domain at 0 K, from structures that the learned potential PET-MAD proposed. Each functional has its own relaxations. Against measurements, the stiffness of stress-free cells in r²SCAN+rVV10 had errors of −16 to +14% (19 values) in AlN and its alloys."], "members": [{"member": "AlN", "r²SCAN+rVV10": 394.0, "r²SCAN": 393.0, "PBEsol": 365.0, "LDA": 384.0, "HSE06": 391.0}, {"member": "Al0.75Sc0.25N", "r²SCAN+rVV10": 260.0, "r²SCAN": 262.0, "PBEsol": 239.0, "LDA": 247.0, "HSE06": 259.0}, {"member": "Al0.67Sc0.33N", "r²SCAN+rVV10": 217.0, "r²SCAN": 220.0, "PBEsol": 197.0, "LDA": 200.0, "HSE06": 217.0}, {"member": "Al0.83Sc0.17N", "r²SCAN+rVV10": 298.0, "r²SCAN": 299.0, "PBEsol": 275.0, "LDA": 286.0, "HSE06": 296.0}], "agreement": {"margin": 1.5, "all methods": {"on_each_member's_sign": {"agree": 4, "disagree": 0}, "on_each_pair's_order": {"agree": 6, "disagree": 0}}, "r²SCAN against r²SCAN+rVV10": {"on_each_member's_sign": {"agree": 4, "disagree": 0}, "on_each_pair's_order": {"agree": 6, "disagree": 0}, "mean_difference": 1.25, "mean_absolute_difference_as_percent_of_the_mean_size": 0.6, "mean_absolute_difference_in_changes_between_members_as_percent_of_their_mean_size": 2.3}, "PBEsol against r²SCAN+rVV10": {"on_each_member's_sign": {"agree": 4, "disagree": 0}, "on_each_pair's_order": {"agree": 6, "disagree": 0}, "mean_difference": -23.2, "mean_absolute_difference_as_percent_of_the_mean_size": 8.0, "mean_absolute_difference_in_changes_between_members_as_percent_of_their_mean_size": 5.1}, "LDA against r²SCAN+rVV10": {"on_each_member's_sign": {"agree": 4, "disagree": 0}, "on_each_pair's_order": {"agree": 6, "disagree": 0}, "mean_difference": -13.0, "mean_absolute_difference_as_percent_of_the_mean_size": 4.4, "mean_absolute_difference_in_changes_between_members_as_percent_of_their_mean_size": 3.9}, "HSE06 against r²SCAN+rVV10": {"on_each_member's_sign": {"agree": 4, "disagree": 0}, "on_each_pair's_order": {"agree": 6, "disagree": 0}, "mean_difference": -1.5, "mean_absolute_difference_as_percent_of_the_mean_size": 0.5, "mean_absolute_difference_in_changes_between_members_as_percent_of_their_mean_size": 1.8}}}]}